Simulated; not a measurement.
{"step": "Hf(N(CH3)2)3(NH)* + H* → Hf(N(CH3)2)2(NH)* + HN(CH3)2*", "face": "HfN(100)", "about": "Part of a network of reactions for the thermal atomic layer deposition of HfN on itself. The slab was cut from the crystal at rev-vdW-DF2's lattice (a = 4.529 Å), and is 6.9 Å thick, with its lowest 50% of atoms held and Hf and N outermost. In rev-vdW-DF2 it had the lowest surface energy of 6 endings with the film's own formula, of 6 low-index faces that aren't polar, each in its smallest cell. In rev-vdW-DF2's tests of this slab with Cl, CO and an adatom, a finer k-mesh than the energies' moved an energy of adsorption by up to 0.02 eV (1.1%), a wider cell (where the site was the same) by 0.01 eV (0.6%), and more held layers by 0.07 eV (3.0%), where the percentages are of those energies' mean size. Its low work function can bring the program's warning of density in the vacuum, but 7.5 Å more vacuum moved the energies of NH₃, NH₂ and Br by at most 0.001 eV (0.1% of their binding). Vibrations are taken on a rigid slab, so by the reduced mass the stretch of a bond to one of its N, other than H's, can be a quarter or more too low.", "method": "Plane-wave PAW DFT in our DFT code. rev-vdW-DF2 made the structures and vibrations, from starts that learned potentials proposed, and r²SCAN+rVV10, optB88-vdW and RPBE are single points on those structures. optB88-vdW is close kin to rev-vdW-DF2, so their agreement shows little, and RPBE has no dispersion, so it binds large fragments too weakly. A star marks what is adsorbed. Each fragment is alone in its cell on a clean face, where a film that grows is crowded and rough. Energies are electronic, with no zero-point energy unless they say so. The slab is Hf60N60, with its lowest 60 atoms held, in a cell of 1.54 nm² by 27.5 Å, with a dipole correction. Its k-mesh is 2×2 shifted for structures and 3×3 shifted for energies, which are extrapolated from a Gaussian smearing of 0.2 eV. Each energy had a search for lower electronic states. rev-vdW-DF2's also tested for a magnet, and the other methods have spin only where it found one. Wavenumbers are with the slab held still, so by the reduced mass the stretch of a bond to one of its atoms is too low, by up to about half where that atom is much the lighter. Reactants and products are each at their lowest found, and apart, from runs that aren't among those timed here. Atoms count as bonded within 1.22 times the sum of their covalent radii plus 0.1 Å, and hollows of different stacking aren't told apart.", "search": "The learned potential PET-MAD began 18 scans and 40 guesses with the bonds half made, and refined the lowest, which it also tried at 24 other places. Another learned potential climbed from 32 copies of the lowest tops. DFT tried 3 of the lowest paths, and a lower one may exist. Moves between sites and conformers are taken to be faster than the step. One calculator jumped between all these structures, which is the likely cause of any warning on its trajectory's energy.", "known_errors": ["Against 15 barriers of small molecules on Ru, Rh, Ir and NiAl, derived from measurements (three are those of functionals that match molecular beams, one of them RPBE), the mean absolute error was 0.41 eV (46% of the mean size) in rev-vdW-DF2, 0.50 (55%) in r²SCAN+rVV10, 0.35 (39%) in optB88-vdW and 0.16 (18%) in RPBE. On average rev-vdW-DF2 put the 7 from the gas 0.56 eV (77%) too low, the 5 splittings on the surface 0.29 eV (31%) too low and the 3 recombinations 0.28 eV (22%) too high. In rev-vdW-DF2, 29 differences between them of over 0.2 eV (0.87 on average) were 58% off, and 86% had the right sign. So rev-vdW-DF2 missed our pass mark (0.2 eV and 25%, with differences under 50% off and 85% right in sign). RPBE met it. Trends between faces are barely tested. No measured case had a halogen, a precursor or a large ligand, or was on Mo or a silicide.", "In all 26 whole reactions that were checked against tabulated enthalpies (of metal halides, carbonyls and RuO₄), all four methods put the way from the gaseous precursor to the film too far uphill, by a mean 1.6 to 1.9 eV a molecule (47% to 57% of the mean size). Their spread doesn't show this error, and how it's shared among the steps is unknown.", "A random 162 steps were searched again on PET-MAD alone, about three times as hard and from another seed. In rev-vdW-DF2 its top was over 0.1 eV lower (about 14% of a typical barrier) in 24, and that much higher in 11. Only 10 of the lower ones were converged saddles that lead to the products, and those were at most 0.5 eV lower.", "As a test of the program alone, VASP made r²SCAN+rVV10 single points on the same structures for 1099 steps of smaller fragments without spin. Its barriers differed from our DFT code's by a mean 0.004 eV (0.6% of their mean size), and by at most 0.03."], "outcome": "The top is a saddle that was converged on DFT's forces, with a negative curvature along its mode. DFT relaxations from its two sides gave the structures before and after it. Those could stop at 0.05 eV/Å, so either may be a shelf and no true minimum.", "top_above_the_reactants_eV": {"rev-vdW-DF2": 2.12, "r²SCAN+rVV10": 2.46, "optB88-vdW": 2.33, "RPBE": 2.25, "range": "0.34 eV, 15% of their mean size (0.34 eV without RPBE)"}, "reaction_energy_eV": {"rev-vdW-DF2": 0.92, "r²SCAN+rVV10": 1.13, "optB88-vdW": 1.07, "RPBE": 1.23, "range": "0.31 eV, 29% of their mean size (0.21 eV without RPBE)", "signs": "agree"}, "rates": {"about": "By transition-state theory, at kT/h over the highest in free energy of the top and the two sides, with no tunnelling, diffusion or count of equivalent paths. Where two fragments meet, a constant is per site, and is to be multiplied by both coverages. The adsorbate's atoms vibrate harmonically on a rigid slab, with imaginary modes and those under 50 cm⁻¹ raised to that, which understates the entropy of what is loosely bound.", "°C": [200, 300, 400], "forward": {"rev-vdW-DF2_zero_point_change_to_the_top_eV": 0.03, "rev-vdW-DF2_prefactor_over_the_top_at_300_°C_per_s": "1.0e+13", "log10_rate_constant_per_s": {"rev-vdW-DF2": [-9.9, -5.9, -3.1], "r²SCAN+rVV10": [-13.5, -8.9, -5.6], "optB88-vdW": [-12.1, -7.7, -4.6], "RPBE": [-11.3, -7.0, -4.0], "range": [3.6, 3.0, 2.5], "range_without_RPBE": [3.6, 3.0, 2.5]}}, "backward": {"rev-vdW-DF2_zero_point_change_to_the_top_eV": -0.18, "rev-vdW-DF2_prefactor_over_the_top_at_300_°C_per_s": "1.9e+13", "log10_rate_constant_per_s": {"rev-vdW-DF2": [2.3, 4.3, 5.7], "r²SCAN+rVV10": [0.9, 3.1, 4.7], "optB88-vdW": [1.7, 3.8, 5.2], "RPBE": [4.3, 5.9, 7.0], "range": [3.4, 2.8, 2.3], "range_without_RPBE": [1.4, 1.2, 1.0]}}}, "in_rev-vdW-DF2": {"apart": {"Hf(N(CH3)2)3(NH)*": "Hf to 4 Hf and 1 N; N to 1 Hf (×3)", "H*": "H to 1 Hf", "Hf(N(CH3)2)2(NH)*": "Hf to 4 Hf and 1 N; N to 1 Hf (×3)", "HN(CH3)2*": "N to 1 Hf"}, "along_the_path": {"before": {"eV_against_the_top_on_the_structures_mesh": -0.54, "parting_Hf1–N15_Å": 2.33, "forming_N15–H31_Å": 2.5, "bonded": "Hf to 4 Hf and 1 N; N to 1 Hf (×3); H to 1 N"}, "top": {"eV_against_the_top_on_the_structures_mesh": 0.0, "parting_Hf1–N15_Å": 2.9, "forming_N15–H31_Å": 1.41, "bonded": "Hf to 4 Hf and 1 N; N to 1 Hf (×3); H to 1 Hf and 1 N"}, "after": {"eV_against_the_top_on_the_structures_mesh": -0.66, "parting_Hf1–N15_Å": 3.43, "forming_N15–H31_Å": 1.04, "bonded": "Hf to 4 Hf and 1 N; N to 1 Hf (×3)"}}, "at_the_top": {"bonds_to_the_slab_Å": {"Hf1–N(s)": [2.26], "Hf1–Hf(s)": [3.18, 3.25, 3.26, 3.32], "N6–Hf(s)": [2.31], "N15–Hf(s)": [2.33], "N29–Hf(s)": [2.1], "H31–N(s)": [1.28], "H31–Hf(s)": [2.1]}, "own_bonds_Å": {"Hf1–N6": 2.23, "C2–N6": 1.47, "N6–C7": 1.47, "C11–N15": 1.47, "N15–C16": 1.47, "Hf1–N24": 2.08, "C20–N24": 1.45, "N24–C25": 1.45, "Hf1–N29": 2.02}, "bader_charge_e": -0.64, "bader_charges_e": {"Hf1": 2.0, "C2": 0.3, "N6": -1.21, "C7": 0.3, "C11": 0.29, "N15": -1.16, "C16": 0.3, "C20": 0.35, "N24": -1.18, "C25": 0.34, "N29": -1.44}, "work_function_eV": {"clean": 2.87, "with_it": 2.77}, "d_band_centre_of_the_bonded_atoms_when_clean_eV": 1.44, "largest_move_of_a_slab_atom_Å": 0.25, "wavenumbers_cm-1": "1253i 48 56 65 80 86 95 96 105 137 143 152 167 176 183 197 217 229 239 248 253 258 262 271 285 302 316 382 393 428 470 478 486 502 589 616 902 904 939 1022 1023 1047 1056 1065 1066 1097 1103 1111 1116 1119 1141 1197 1200 1231 1242 1366 1370 1386 1393 1398 1410 1411 1414 1421 1423 1428 1429 1433 1436 1444 1446 1448 1461 1523 2784 2805 2813 2816 2823 2830 2846 2856 2879 2898 2918 2944 2950 2953 2980 2985 2986 3021 3423", "structure_Å": "Hf1 0.00 0.00 2.31; C2 0.53 3.07 2.92; H3 1.14 3.98 2.74; H4 0.45 2.95 4.02; H5 -0.48 3.22 2.51; N6 1.17 1.90 2.30; C7 2.49 1.73 2.92; H8 3.16 2.59 2.67; H9 2.97 0.81 2.56; H10 2.41 1.68 4.02; C11 -0.68 -3.43 2.92; H12 0.30 -3.53 2.45; H13 -0.52 -3.08 3.96; H14 -1.17 -4.43 2.98; N15 -1.51 -2.47 2.17; C16 -2.72 -2.15 2.93; H17 -2.48 -1.76 3.93; H18 -3.30 -1.38 2.40; H19 -3.36 -3.06 3.08; C20 1.78 -1.45 4.53; H21 1.52 -2.39 5.06; H22 2.35 -1.73 3.63; H23 2.46 -0.89 5.20; N24 0.61 -0.68 4.17; C25 -0.16 -0.31 5.34; H26 0.45 0.29 6.06; H27 -1.03 0.31 5.07; H28 -0.53 -1.19 5.90; N29 -1.78 0.94 2.18; H30 -2.34 1.28 2.97; H31 -2.04 -3.35 1.19; Hf(s) -1.99 1.16 0.11; Hf(s) -1.13 -1.93 -0.07; Hf(s) 1.98 -1.21 -0.06; Hf(s) 1.18 1.95 -0.01; N(s) -0.02 0.02 0.04; N(s) -2.36 -3.92 0.09"}}, "notes": ["Whatever has over nine atoms other than H is in a wider cell than the rest. Each energy is taken against its own cell's clean slab."], "run_times": ["a search for a fragment's poses with the learned potential PET-MAD (150 atoms): 1,270 s on 16 vCPUs (Intel Xeon).", "a search for a step's saddles with the learned potential PET-MAD (151 atoms): 2,347 s on 16 vCPUs (AMD EPYC).", "rev-vdW-DF2 search for a saddle and its ends in our DFT code, with the learned potential PET-MAD choosing the steps, 2 runs (151 atoms): 1,422 to 2,795 s each on 16 vCPUs (AMD EPYC).", "rev-vdW-DF2 relaxation of a slab in our DFT code (120 atoms): 125 s on 16 vCPUs (AMD EPYC).", "a run of our DFT code that needed more memory, 2 runs (120 to 151 atoms): 313 to 345 s each on 16 vCPUs (AMD EPYC).", "rev-vdW-DF2 single point on a slab in our DFT code, with a search for lower electronic states, 2 runs (120 to 151 atoms): 1,102 to 1,190 s each on 32 vCPUs (Intel Xeon).", "r²SCAN+rVV10 single point on a slab in our DFT code, with a search for lower electronic states, 2 runs (120 to 151 atoms): 836 to 994 s each on 16 vCPUs (AMD EPYC, Intel Xeon).", "optB88-vdW single point on a slab in our DFT code, with a search for lower electronic states, 2 runs (120 to 151 atoms): 236 to 323 s each on 16 vCPUs (AMD EPYC, Intel Xeon).", "RPBE single point on a slab in our DFT code, with a search for lower electronic states, 2 runs (120 to 151 atoms): 204 to 226 s each on 16 vCPUs (AMD EPYC, Intel Xeon).", "rev-vdW-DF2 single point on a slab in our DFT code, with a search for lower electronic states (120 atoms): 122 s on 16 vCPUs (AMD EPYC).", "searches for saddles and their ends with a learned potential, and not DFT (151 atoms): 17 s on one shared H100.", "rev-vdW-DF2 force constants of an adsorbate by finite differences in our DFT code, 6 runs (151 atoms): 1,590 to 5,715 s each on 16 vCPUs (AMD EPYC, Intel Xeon)."]}